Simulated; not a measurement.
{"formula": "BaSrSi", "space_group": "Pnma", "property": "lattice thermal conductivity", "of": {"temperature_K": 600}, "method": {"name": "the phonons' Boltzmann equation with three-phonon, four-phonon and isotope scattering, and wave-like tunnelling between branches, on forces from r²SCAN", "program": "The DFT code, phono3py 4.13 and FourPhonon 1.3, with our own scripts for the force constants", "known_error": "In our test of r²SCAN near 300 K on 7 crystals with such strongly damped phonons, it was typically a factor of 1.4 from the measured value, and mostly too low."}, "notes": ["Ba and Sr are ordered here on sites with like surroundings, over which a real sample may mix them at random. The conductivity is the ordered model's. Scattering by disorder is left out, so the disordered alloy's may be several times lower, above all where it mixes unlike masses.", "The conductivity is a mean over directions, for the perfect lattice as it is at 0 K, whether or not that survives to this temperature.", "The force constants were fitted to the forces in 118 randomly displaced supercells, without the long-range forces of Born charges, for which the crystal's gap in r²SCAN is too narrow.", "The strongest bonds set the cubic forces' share, which says little of a loosely held atom.", "The carriers' medians are weighted by the heat that each mode carries, and that of the free path needn't be the product of the other two. These medians follow whichever modes still carry the heat, so more scattering can raise them.", "Branches are counted from the lowest at each wavevector.", "The phonons' mesh has 637 wavevectors, and a listed mode's share of the heat is that of all its equivalent wavevectors together. The modes nearest Γ also stand for the longer waves that the mesh misses, so their shares, and those of the lowest frequencies, depend on the mesh. The four-phonon rates are sampled at random, so the lifetime and share of a mode that is scattered mostly that way can be far off.", "Tunnelling between branches is in the conductivity, and is left out of the shares of the heat and of the medians.", "Wavevectors q are in the reciprocal axes of the conventional cell."], "caution": "Some of these results are doubtful; see the notes after them.", "values": {"conductivity_W_per_m_K": 0.63, "conductivity_by_axis_W_per_m_K": {"a": 0.58, "b": 0.67, "c": 0.64}, "isotopically_pure_conductivity_W_per_m_K": 0.63, "conductivity_in_100_nm_grains_W_per_m_K": 0.56, "conductivity_by_axis_within_one_100_nm_grain_W_per_m_K": {"a": 0.51, "b": 0.6, "c": 0.56}, "frequency_below_which_heat_is_carried_in_100_nm_grains_cm-1": {"50%": 37, "90%": 119}, "percent_of_heat_by_the_lowest_three_branches_in_100_nm_grains": 54, "lattice_thermal_diffusivity_mm2_per_s": 0.55, "isochoric_heat_capacity_MJ_per_m3_K": 1.14, "heat_carriers": {"median_free_path_nm": 7.5, "median_speed_km_per_s": 1.6, "median_lifetime_ps": 4.7, "percent_of_heat_capacity_that_carries_half_the_heat": 1.4}, "frequency_below_which_heat_is_carried_cm-1": {"50%": 32, "90%": 116}, "percent_of_heat_by_frequency_cm-1": {"0 to 20": 25, "20 to 40": 35, "40 to 60": 12, "60 to 80": 7, "80 to 100": 7, "100 to 120": 6, "120 to 140": 2, "140 to 160": 0, "160 to 180": 1, "180 to 200": 3, "over 200": 3}, "percent_of_heat_by_branch": {"1": 20, "2": 18, "3": 22, "4": 3, "5": 2, "6": 2, "7 to 36": 33}, "modes_that_carry_the_most_heat": [{"branch": 3, "at": "q = (0, 0, 1/7)", "equivalent_wavevectors": 2, "frequency_cm-1": 17, "speed_km_per_s": 3.4, "lifetime_ps": 26, "percent_of_heat": 3.2}, {"branch": 3, "at": "q = (1/7, 1/13, 1/7)", "equivalent_wavevectors": 8, "frequency_cm-1": 31, "speed_km_per_s": 3.2, "lifetime_ps": 8.1, "percent_of_heat": 2.8}, {"branch": 3, "at": "q = (0, 1/13, 0)", "equivalent_wavevectors": 2, "frequency_cm-1": 17, "speed_km_per_s": 3.4, "lifetime_ps": 22, "percent_of_heat": 2.6}, {"branch": 3, "at": "q = (1/7, 0, 1/7)", "equivalent_wavevectors": 4, "frequency_cm-1": 26, "speed_km_per_s": 3.3, "lifetime_ps": 12, "percent_of_heat": 2.6}, {"branch": 3, "at": "q = (1/7, 0, 0)", "equivalent_wavevectors": 2, "frequency_cm-1": 18, "speed_km_per_s": 3.2, "lifetime_ps": 18, "percent_of_heat": 2.3}, {"branch": 3, "at": "q = (1/7, 1/13, 0)", "equivalent_wavevectors": 4, "frequency_cm-1": 26, "speed_km_per_s": 3.4, "lifetime_ps": 8.6, "percent_of_heat": 2.0}, {"branch": 1, "at": "q = (0, 1/13, 1/7)", "equivalent_wavevectors": 4, "frequency_cm-1": 13, "speed_km_per_s": 1.8, "lifetime_ps": 32, "percent_of_heat": 1.9}, {"branch": 3, "at": "q = (0, 1/13, 1/7)", "equivalent_wavevectors": 4, "frequency_cm-1": 25, "speed_km_per_s": 3.3, "lifetime_ps": 8.6, "percent_of_heat": 1.7}], "heat_capacity_weighted_anharmonic_linewidth_percent_of_frequency": 5.1, "cubic_forces_at_classical_thermal_displacements_percent_of_harmonic": 28, "four_phonon_percent_of_heat_carrying_phonons_scattering": 22, "tunnelling_percent_of_conductivity": 21}, "structure": {"cell": {"a": 8.598, "b": 5.25, "c": 9.614}, "sites": [["Ba", "4c", 0.0259, 0.25, 0.1754], ["Sr", "4c", 0.1447, 0.25, 0.579], ["Si", "4c", 0.2671, 0.25, 0.8971]], "relaxed_in": "r²SCAN", "starting_structure": "a calculated one from the Alexandria database"}, "ground_state": {"method": "r²SCAN", "program": "dft", "energy_above_hull_meV_per_atom": 0, "magnetic_order": "none"}, "notes_on_the_results": {"notes": ["The conductivity would be 27% higher without four-phonon scattering, and unchanged in the relaxation-time approximation.", "Our own correction for the longest sound waves, which phono3py's mesh samples poorly, gives 10% of the conductivity.", "The grains' walls are taken to scatter every phonon. The conductivity in grains includes 0.13 W/(m K) of tunnelling, which was calculated again with the walls' scattering added to the modes' widths. The values by axis within one grain include tunnelling.", "Tunnelling isn't calculated again for the mean values without four-phonon scattering and with one isotope of each element, but is held at 0.13 W/(m K).", "By the fitted force constants, the lowest optical mode at Γ is 45 cm⁻¹, moving the atoms mostly along c, with 89% of its kinetic energy on Ba; and the lowest mode of the waves that double the cell, at q = (0, 0, 1/2), is 32 cm⁻¹, moving the atoms mostly along b, with 74% of its kinetic energy on Ba and 20% on Sr. Under 40 cm⁻¹ the fit can be off by tens of cm⁻¹, and can hide a weak instability. A mode can be low because its atoms are heavy, so these shares needn't show which atom is held most loosely.", "At 600 K its phonons are strongly damped. Heat then also shifts their frequencies, which is left out, and can change the value by a third or more.", "A separate calculation of its harmonic spectrum, by frozen waves, found no imaginary mode at its own wavevectors.", "The remaining notes are on the crystal's structure and ground state.", "Learned potentials relaxed some other structures of this formula and put them higher, and DFT didn't calculate them, so one may still be lower.", "In r²SCAN, a gap as narrow as this crystal's is often half the real one, or less."]}, "run_times": {"this_property": ["Drawing of randomly displaced supercells: 1 s on 4 vCPUs (AMD EPYC).", "r²SCAN single point, 122 runs: from 12 s (36 atoms, 15 k-points) to 69 s (60 atoms, 32 k-points) on 16 vCPUs (AMD EPYC), summing to 60 min.", "phono3py and FourPhonon, phonon Boltzmann transport with three-phonon scattering and randomly sampled four-phonon processes, after a fit of force constants to given forces (12 atoms, 637 three-phonon q-points): 2.4 min on 16 vCPUs (AMD EPYC).", "Together these used 17 vCPU-hours."]}}